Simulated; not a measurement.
{"formula": "Lu2WO6", "space_group": "P2_12_12_1", "property": "point defect", "of": {"defect": "Lu vacancy", "site": ["Lu", "4a", 0.0147, 0.1038, 0.4674]}, "method": {"name": "r²SCAN supercell at one k-point, searched from several starting structures in PBEsol, corrected for its size, and set against HSE06's band edges", "program": "VASP 6.6.1, with our DFT code for the band edges and the permittivity, and pydefect 0.10.1 for the correction", "known_error": "This sort of defect wasn't checked systematically, but donors' levels deeper than 0.1 eV were 0.4 eV from measured ones on average, and anion vacancies' 0.6 eV, and localised holes were up to 0.8 eV too deep; formation energies were 0.5 eV off for Schottky and Frenkel pairs, nearly all in halides, and a like calculation of neutral oxygen vacancies was 0.8 eV off."}, "notes": ["At a charge of −1 or above, the vacancy's holes can bond the anions around it in many ways. So further starting structures brought those anions together, or moved one towards the empty site. The most promising new structures, if any, were also relaxed in r²SCAN, and count where it finds them clearly lower. A still lower one isn't ruled out.", "The remaining notes are on the crystal's structure and ground state.", "In a wide-gap oxide of Ti, V, Nb, Ta, Mo or W, the gap in r²SCAN is typically 0 to 15% below the measured edge of absorption, by our tests.", "With spin–orbit coupling a gap in r²SCAN is usually too narrow, so it needn't be nearer the real one than the gap without."], "caution": "Some of these results are doubtful; see the notes after them.", "structure": {"cell": {"a": 5.135, "b": 8.94, "c": 9.753}, "sites": [["Lu", "4a", 0.0147, 0.1038, 0.4674], ["Lu", "4a", 0.04, 0.2194, 0.8736], ["W", "4a", 0.0376, 0.4948, 0.3448], ["O", "4a", 0.09, 0.8421, 0.032], ["O", "4a", 0.1778, 0.6381, 0.8182], ["O", "4a", 0.1776, 0.9543, 0.302], ["O", "4a", 0.1975, 0.6412, 0.2345], ["O", "4a", 0.2345, 0.1155, 0.0699], ["O", "4a", 0.2468, 0.5896, 0.4955]], "relaxed_in": "r²SCAN", "starting_structure": "a calculated one from the Alexandria database"}, "values": {"host_band_gap_eV": 4.97, "stable_charges": [2, 1, -2, -3], "further_charges_may_be_stable": true, "transition_levels": [{"charges": "+2/+1", "above_valence_band_eV": 1.46, "below_conduction_band_eV": 3.51}, {"charges": "+1/-2", "above_valence_band_eV": 1.76, "below_conduction_band_eV": 3.2}, {"charges": "-2/-3", "above_valence_band_eV": 2.03, "below_conduction_band_eV": 2.94, "kind": "hole localised at the defect"}], "formation_energy_with_fermi_level_at_valence_band_top_eV": {"+2": 1.21, "+1": 2.67, "-1": 6.38, "-2": 7.96, "-3": 9.99}, "formation_energy_with_fermi_level_in_mid_gap_eV": 2.54, "growth_for_these_energies": {"favours_the_defect": "most", "chemical_potentials_from_elements_at_0_K_eV": {"Lu": -8.31}, "in_equilibrium_with": ["O₂ gas at 1000 K and 1 bar", "solid Lu₂W₃O₁₂ from the Materials Project"]}, "opposite_growth": {"chemical_potentials_from_elements_at_0_K_eV": {"Lu": -4.84}, "in_equilibrium_with": ["elemental W", "solid Lu₆WO₁₂ from the Materials Project"], "adds_to_formation_energy_eV": 3.47}, "unpaired_electrons": {"+2": 1, "+1": 0, "-2": 1, "-3": 0}, "capture_of_a_carrier": {"charge_before": -2, "captures": "electron", "zero_phonon_line_eV": 2.93, "relaxation_energy_eV": 1.3, "mean_phonon_energy_meV": 51, "huang_rhys_factor": 25.5, "classical_barrier_to_nonradiative_capture_eV": 0.51, "emission_peak_if_radiative_eV": 1.63, "emission_width_at_300_K_eV": 0.7}}, "ground_state": {"method": "r²SCAN", "program": "our DFT code", "energy_above_hull_meV_per_atom": 25, "magnetic_order": "none"}, "notes_on_the_results": {"notes": ["Charges from +3 to −3 were calculated, in a supercell of 72 atoms whose images lie 10.3 Å apart. There, at one mean-value k-point, away from Γ, VASP relaxed 71 defect structures with PBEsol, and then, with r²SCAN, the best at each charge that the defect held. A relaxation stops, often at its first step in the second functional, once it is predicted to gain under 4 meV more in the first or 8 meV in the second, and that gain is counted. One that runs out of steps may have up to 50 meV left. The size correction (after Kumagai and Oba) uses a static permittivity of 17.1 to 19.3 by axis. Of two sites it is on the one that is lowest at a charge of −3, by 0.18 eV in PBEsol. Its other charges were started only there, and on another site its levels may differ.", "Aligned by the mean electrostatic potential, HSE06's valence-band top lies 0.78 eV below r²SCAN's, and its conduction-band bottom 0.45 eV above r²SCAN's, whose gap is 3.73 eV with the supercell's settings. These values leave out spin–orbit coupling, which narrows the ground state's gap by 0.15 eV. Unless it is said below, a deep level stays put while those edges move, so its depth changes by that edge's shift.", "The level (+1/−2) is where those two charges cross, but the charge 0 may be stable between them, since its hole might trap itself in so polar a crystal, and no distortion that would trap it was calculated. The charge of +1 may not be stable at all, since the state at a charge of 0 may lie lower. At the level (−2/−3) the hole is localised on a single O (one with 2 Lu and 1 W neighbours). Its energy is taken from the orbital that it empties, in the distorted cell with that orbital filled, since r²SCAN would spread it out, and moves with the valence-band top from r²SCAN to HSE06.", "At a charge of −3, its 7 nearest O (at first 2.18 to 2.55 Å away) move by up to 0.3 Å outwards. At a charge of +1, one O atom nearby moves 2.7 Å, into the empty site, and then has 2 O at 1.43 to 1.47 Å. At a charge of +2, with one unpaired electron and 75% of the atoms' spin on two O, one O atom nearby moves 2.7 Å, into the empty site, and then has 2 O at 1.36 Å. At a charge of −2 the defect has the localised hole. 63% of its orbital is on one O, with 20% on another O nearby. The first O's bond to W, of 2.00 Å, lengthens by 0.08 Å, and its 2 bonds to Lu, of 2.19 to 2.28 Å, lengthen by between 0.05 and 0.14 Å. Farther out, one O at 2.53 Å moves most, by 0.38 Å.", "At a charge of −1 it or the atoms near it can rearrange, but the best such structure that was found misses being stable by 0.18 eV where it comes nearest: its 7 nearest O (at first 2.18 to 2.55 Å away) move by up to 0.3 Å outwards and 0.2 Å inwards, and two O have formed a bond of 1.49 Å.", "At a charge of −2 the defect can capture an electron from the conduction-band bottom, which frees 2.93 eV. The atoms then move, by 4.5 amu^½ Å in mass-weighted distance, and give 1.30 eV to phonons, so the emission peaks at 1.63 eV. Of that relaxation, 0.33 eV is the correction for the cell's size, mostly for the ions' polarisation beyond it. The motion and its forces are only those within the cell. By the forces that set off that motion, the phonons' mean energy is 51 meV, and so the Huang–Rhys factor is 26. That makes the band 0.61 eV wide at half its height in the cold, and 0.70 eV at 300 K. The two states' parabolas cross 0.51 eV up, which is the classical barrier to capture without light. Any error in HSE06's gap passes into these energies. Stiff modes rule the phonons' mean energy, so the Huang–Rhys factor is a lower bound. The electron is taken from its band's edge, though by this method it first traps itself in this crystal, by 0.68 eV, which would lower the zero-phonon line by as much. In our tests in GaN, this method's emission peaks were 0.15 to 0.9 eV too low.", "These further numbers aren't settled. States at a charge of +3 and 0 aren't counted, since this method can't put a further, loosely held hole on the same footing as the trapped first one. If they are counted, then by r²SCAN's own states, at +3, +2, +1, 0, −1, −2 and −3, without the trapped one, (+3/+2) lies 0.28 eV above the valence-band top, the metastable (0/−1) lies 1.71 eV above the valence-band top and (+1/−2) lies 1.82 eV above the valence-band top.", "With the Fermi level at the valence-band top, W on Lu's site and a distant vacancy of W together cost 4.2 eV less, so there this vacancy may turn into such a pair. By this method a hole also traps itself in the perfect crystal, by 0.93 eV, so no more than the rest of its depth binds it to the defect.", "O₂ is taken as no richer than at 1000 K and 1 bar, and all else is at 0 K. With the Fermi level less than 1.63 eV below the conduction-band bottom its energy is below zero, so it would form until it had pushed the Fermi level back.", "The size correction reaches 1.5 eV, so the energy at a charge of −3 is less sure. Only the nearest neighbours are listed, so longer bonds may be left out. In such a compound of W, HSE06's gap may be too wide as well as too narrow, and the levels' depths err with it. The edges' error also passes into the formation energies of charged states, and of those with a shallow or localised carrier.", "The remaining notes are on the crystal's structure and ground state.", "The crystal lies 25 meV per atom above another structure of this formula, a measured one (COD 7712111) in space group P2/c.", "The ground state's band edges weren't searched for again with spin–orbit coupling, so its gap with that may be too wide."]}, "run_times": {"this_property": ["Our DFT code, r²SCAN single point (36 atoms, 24 k-points): 34 s on 4 vCPUs (AMD EPYC).", "Our DFT code, HSE06 single point with band energies (36 atoms, 18 k-points, bands at 3 k-points): 5.7 min on 16 vCPUs (AMD EPYC).", "Our DFT code, r²SCAN single point with band energies (36 atoms, 54 k-points, bands at 4 k-points): 16 s on 16 vCPUs (AMD EPYC).", "Our DFT code, r²SCAN DFPT Γ-point phonons, permittivity and Born charges with their ground state (36 atoms, 24 k-points, further k-points of its own for the field's response): 3.0 min on 16 vCPUs (AMD EPYC).", "pydefect, finite-size charge corrections, 86 runs: 2 to 3 s each on 4 vCPUs, summing to 3.1 min.", "Its runs, timed or not, include those on the perfect crystal, and any on an element, but not those behind its hull of competing phases."]}}